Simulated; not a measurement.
{"formula": "Co2Al5", "space_group": "P6_3/mmc", "property": "sound speeds, the Debye temperature, and rough estimates of the thermal conductivity", "method": {"name": "Christoffel's equation for sound, starting from the crystal as relaxed in rev-vdW-DF2", "program": "VASP 6.6.1", "run_in": "rev-vdW-DF2", "by_quantity": ["Debye temperature, longitudinal speed of sound, transverse speed of sound: rev-vdW-DF2, from the elastic constants"], "in_general": "The elastic constants, from strained cells in the ground state's own method, give the speeds and the Debye temperature. Cahill's model gives the conductivity of a glass, and Slack's formula a rough one for the crystal, with no scattering calculated and the anharmonicity guessed from Poisson's ratio. In our test on 51 measured crystals, with r²SCAN's elastic constants, Slack's was typically off by a factor of 2.6, either way. The ground state's own program gives the stresses. Our own scripts fit the elastic constants to them, and apply the published formulas."}, "values": {"longitudinal_sound_speed_of_a_polycrystal_in_km/s": 7.44, "shear_sound_speed_of_a_polycrystal_in_km/s": 4.41, "Debye_mean_of_the_sound_speeds_in_km/s": 4.87, "highest_sound_speed_in_any_direction_in_km/s": 7.8, "lowest_sound_speed_in_any_direction_in_km/s": 4.07, "acoustic_impedance_of_a_polycrystal_in_MRayl": 32.6, "Debye_temperature_from_the_elastic_constants_in_K": 607, "least_lattice_thermal_conductivity_at_300_K_by_Cahill's_model_in_W/(m_K)": 1.26, "lattice_thermal_conductivity_at_300_K_by_Slack's_formula_in_W/(m_K)": null}, "structure": {"cell": {"a": 7.649, "c": 7.557}, "sites": [["Co", "2c", "1/3", "2/3", 0.25], ["Co", "6h", 0.8722, 0.7444, 0.25], ["Al", "2a", 0, 0, 0], ["Al", "6h", 0.5322, 0.0644, 0.25], ["Al", "12k", 0.1943, 0.3886, 0.0601]], "relaxed_in": "rev-vdW-DF2", "starting_structure": "a measured one from the Crystallography Open Database"}, "notes_on_the_results": {"notes": ["Sound, from the elastic constants by VASP's rev-vdW-DF2: in a polycrystal 7.44 km/s lengthwise and 4.41 in shear, from a bulk modulus of 129 GPa, a shear modulus of 85.1 GPa and a density of 4.38 g/cm³. Its acoustic impedance is 32.6 MRayl.", "The three waves' speeds in km/s are 7.27, 4.60 and 4.07 along a; 7.80, 4.60 and 4.60 along c. Over all directions they range from 4.07 to 7.80.", "Debye temperature: 607 K, from a mean speed of 4.87 km/s, which is over the single crystal's directions and weights the slowest waves most.", "Cahill's model gives 1.26 W/(m K) at 300 K for the conductivity that its lattice would have as a glass, which is roughly the least that it could have.", "In rev-vdW-DF2 it is a metal, whose electrons carry and scatter heat, so Slack's estimate is left out."]}, "run_times": {"this_calculation": ["The learned potential PET-OMat, finite-difference Hessian to precondition DFT's relaxation, 4 runs (28 atoms): 9 to 11 s each on 4 vCPUs (Intel Xeon), summing to 39 s.", "VASP, rev-vdW-DF2 relaxation in a fixed cell for the elastic constants, 4 runs (28 atoms, 8×8×8 k-mesh): from 21 min (3 steps) to 93 min (4 steps) on 32 vCPUs, summing to 3.2 h.", "Together these used 102 vCPU-hours."]}}